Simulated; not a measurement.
{"formula": "Pd7SnSb2", "space_group": "I4/mmm", "property": "optical response and colour of a metal", "method": {"name": "r²SCAN", "program": "dft", "known_error": "In our tests on 21 metals, its reflectance near 633 nm missed the measured one by 4 percentage points in the median, but by 19 to 28 in copper, TiN and AuAl₂, and in an earlier test by 38 in VN."}, "notes": ["The spectrum is that of independent particles, without local fields or spin–orbit coupling. The free electrons' damping isn't calculated, but taken as 0.1 eV. The transitions between bands are smeared by 0.1 eV, and their lifetimes, which would smooth peaks and dips, are left out.", "A reflectance is a flat surface's at normal incidence, and the colour is that of its mirror reflection in daylight. They and ε are means over polarisations. The film is free-standing and has that mean ε, and the sunlight is AM1.5G. The sphere is far smaller than the wavelength, and a value for a range is a mean over photon energy.", "The lowest plasmon is taken as the first energy at which ε₁ rises through zero with an ε₂ under 2, or under 5 if that zero is sharp."], "structure": {"cell": {"a": 4.025, "c": 22.144}, "sites": [["Pd", "2a", 0, 0, 0], ["Pd", "4d", 0, 0.5, 0.25], ["Pd", "8g", 0, 0.5, 0.0899], ["Sn", "2b", 0, 0, 0.5], ["Sb", "4e", 0, 0, 0.1687]], "relaxed_in": "r²SCAN", "starting_structure": "a calculated one from the Alexandria database"}, "values": {"unscreened_plasma_energy_of_free_electrons_eV": 4.11, "least_unscreened_plasma_energy_over_polarisations_eV": 3.97, "polarisation_of_plasmon_and_onset": "none, as they are those of the mean ε", "lowest_plasmon_eV": null, "interband_onset_eV": null, "reflectance_percent": {"450 nm": 51, "550 nm": 62, "633 nm": 63, "650 nm": 64}, "permittivity_at_633_nm": {"ε1": -7.8, "ε2": 17}, "interband_ε2": {"0.5 eV": 107, "0.75 eV": 74, "1 eV": 52, "1.25 eV": 32, "1.5 eV": 23, "2 eV": 16, "3 eV": 9.3, "5 eV": 6.0}, "plasmonic_quality_−ε1/ε2_at_633_nm": 0.47, "colour_CIELAB": {"L*": 82, "a*": -1, "b*": 8, "C*": 8}, "sunlight_absorbed_by_an_opaque_piece_percent": 35, "daylight_through_a_10_nm_film_percent": 29, "width_of_hyperbolic_range_eV": 0.0, "absorption_of_a_small_sphere_in_water_um2_per_um3": {"400 to 700 nm": 21, "700 to 1350 nm": 4.3}, "mean_interband_ε2_from_800_to_2500_nm": 55}, "ground_state": {"method": "r²SCAN", "program": "dft", "energy_above_hull_meV_per_atom": 30, "magnetic_order": "none"}, "notes_on_the_results": {"notes": ["The free electrons' plasma energy is 4.11 eV (4.0 across c and 4.4 along c). The mean ε₁ first rises through zero at 0.42 eV, but with an ε₂ of 106 that is too damped to count as a plasmon. The mean ε has no plasmon up to 24 eV.", "Up to 8 eV, the mean ε₂ of the transitions between bands has a local peak of 110 at 0.5 eV. It is already over 1 at 0.3 eV, the lowest energy that is looked at, so no onset is given.", "At 633 nm, by axis, ε is −4.2 + 18i across c and −15 + 13i along c. Depending on the polarisation, it reflects 57% across c and 74% along c, a contrast of 17 points.", "The absorption of a small sphere of it in water has no strong, clear peak between 0.5 and 5 eV, but rises to 72 μm² per μm³ by 5 eV. The sphere's plasmon needs ε₁ near −3.5 and a small ε₂.", "From 7.04 eV to 7.55 eV, ε₁ is negative for one polarisation and positive for another, and that is the widest of several such stretches. But to count as hyperbolic it has to be larger in size than ε₂ in both, and no such range is 0.05 eV wide. Within that stretch it comes nearest at 7.28 eV, where ε is 0.29 + 3.8i across c and −0.44 + 3.0i along c."]}, "run_times": {"this_property": ["r²SCAN single point with independent-particle optics (10 atoms, 324 k-points, 162-point k-mesh for the optics, 176 bands, k·p interpolation between the k-points): 2.5 min on 4 vCPUs (AMD EPYC)."]}}